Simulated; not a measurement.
{"formula": "Na3Sr7Pt2", "space_group": "Cmmm", "property": "Bader charges", "method": {"name": "r²SCAN, with Bader's analysis of the density", "program": "our DFT code", "known_error": "In our tests on over 100 crystals, our DFT code's and VASP's mean charges of an element differed by 0.01 e in the median, and by about 0.3 e at most, in perchlorates, where our DFT code's match a calculation with all the electrons."}, "notes": ["Sites are numbered by element in the order of the structure's list, and are given only where an element's atoms differ by 0.05 e or more.", "A Bader charge is not an oxidation state: in a salt it's usually smaller, and in an alloy it also counts how the atoms share the space.", "Our own script averages the atoms' charges, and gives any maximum of the density on a bond between two like atoms of a non-metal or metalloid to those atoms.", "Electrons between the atoms, as in an electride, count as an atom's unless the density has a maximum there.", "The values leave out spin–orbit coupling."], "values": {"mean_charges_e": {"Na": 0.41, "Sr": 0.73, "Pt": -3.16}, "charges_of_unlike_sites_e": {"Na1": 0.33, "Na2": 0.45, "Sr1": 0.97, "Sr2": 0.94, "Sr3": 0.97, "Sr4": 0.14}, "mean_basin_volumes_Å3": {"Na": 23.9, "Sr": 43.8, "Pt": 77.2}}, "structure": {"cell": {"a": 5.979, "b": 29.781, "c": 5.981}, "sites": [["Na", "2a", 0, 0, 0], ["Na", "4i", 0, 0.2041, 0], ["Sr", "2c", 0.5, 0, 0.5], ["Sr", "4i", 0, 0.3993, 0], ["Sr", "4j", 0, 0.102, 0.5], ["Sr", "4j", 0, 0.3004, 0.5], ["Pt", "4j", 0, 0.3991, 0.5]], "relaxed_in": "r²SCAN", "starting_structure": "a calculated one from the Alexandria database"}, "ground_state": {"method": "r²SCAN", "program": "our DFT code", "energy_above_hull_meV_per_atom": 10, "magnetic_order": "none"}, "run_times": {"this_property": ["Our DFT code, r²SCAN single point with Bader charges (12 atoms, 243 k-points): 22 s on 16 vCPUs (Intel Xeon)."]}}